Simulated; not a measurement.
{"step": "CHCHCH* → C2H2* + CH*", "face": "NiSi₂(111)", "about": "Part of a network of reactions for the thermal atomic layer deposition of NiSi2 on itself. The slab was cut from the crystal at rev-vdW-DF2's lattice (a = 5.437 Å), and is 10.9 Å thick, with its lowest 50% of atoms held and Si outermost. In rev-vdW-DF2 it had the lowest surface energy of 18 endings of 9 low-index faces that aren't polar, each in its smallest cell, at chemical potentials midway between those of the film's equilibria with its two neighbouring solids. In rev-vdW-DF2's tests of this slab with Cl, CO and an adatom, a finer k-mesh than the energies' moved an energy of adsorption by up to 0.02 eV (2.5%), a wider cell (where the site was the same) by 0.009 eV (1.1%), and more held layers by 0.01 eV (1.2%), where the percentages are of those energies' mean size.", "method": "Plane-wave PAW DFT in our DFT code. rev-vdW-DF2 made the structures and vibrations, from starts that learned potentials proposed, and r²SCAN+rVV10, optB88-vdW and RPBE are single points on those structures. optB88-vdW is close kin to rev-vdW-DF2, so their agreement shows little, and RPBE has no dispersion, so it binds large fragments too weakly. A star marks what is adsorbed. Each fragment is alone in its cell on a clean face, where a film that grows is crowded and rough. Energies are electronic, with no zero-point energy unless they say so. The slab is Ni36Si72, with its lowest 54 atoms held, in a cell of 1.15 nm² by 27.5 Å, with a dipole correction. Its k-mesh is 2×2 shifted for structures and 3×3 shifted for energies, which are extrapolated from a Gaussian smearing of 0.2 eV. Each energy had a search for lower electronic states. rev-vdW-DF2's also tested for a magnet, and the other methods have spin only where it found one. Wavenumbers are with the slab held still, so by the reduced mass the stretch of a bond to one of its atoms is too low, by up to about half where that atom is much the lighter. Reactants and products are each at their lowest found, and apart, from runs that aren't among those timed here. Atoms count as bonded within 1.22 times the sum of their covalent radii plus 0.1 Å, and hollows of different stacking aren't told apart.", "search": "The learned potential PET-MAD began 18 scans and 40 guesses with the bonds half made, and refined the lowest, which it also tried at 24 other places. Another learned potential climbed from 32 copies of the lowest tops. DFT tried 1 of the lowest paths, and a lower one may exist. Moves between sites and conformers are taken to be faster than the step. One calculator jumped between all these structures, which is the likely cause of any warning on its trajectory's energy.", "known_errors": ["Against 15 barriers of small molecules on Ru, Rh, Ir and NiAl, derived from measurements (three are those of functionals that match molecular beams, one of them RPBE), the mean absolute error was 0.41 eV (46% of the mean size) in rev-vdW-DF2, 0.50 (55%) in r²SCAN+rVV10, 0.35 (39%) in optB88-vdW and 0.16 (18%) in RPBE. On average rev-vdW-DF2 put the 7 from the gas 0.56 eV (77%) too low, the 5 splittings on the surface 0.29 eV (31%) too low and the 3 recombinations 0.28 eV (22%) too high. In rev-vdW-DF2, 29 differences between them of over 0.2 eV (0.87 on average) were 58% off, and 86% had the right sign. So rev-vdW-DF2 missed our pass mark (0.2 eV and 25%, with differences under 50% off and 85% right in sign). RPBE met it. Trends between faces are barely tested. No measured case had a halogen, a precursor or a large ligand, or was on Mo or a silicide.", "A random 162 steps were searched again on PET-MAD alone, about three times as hard and from another seed. In rev-vdW-DF2 its top was over 0.1 eV lower (about 14% of a typical barrier) in 24, and that much higher in 11. Only 10 of the lower ones were converged saddles that lead to the products, and those were at most 0.5 eV lower.", "As a test of the program alone, VASP made r²SCAN+rVV10 single points on the same structures for 1099 steps of smaller fragments without spin. Its barriers differed from our DFT code's by a mean 0.004 eV (0.6% of their mean size), and by at most 0.03."], "outcome": "The top is a saddle that was converged on DFT's forces, with a negative curvature along its mode. DFT relaxations from its two sides gave the structures before and after it. Those could stop at 0.05 eV/Å, so either may be a shelf and no true minimum.", "top_above_the_reactants_eV": {"rev-vdW-DF2": 2.45, "r²SCAN+rVV10": 2.66, "optB88-vdW": 2.44, "RPBE": 2.52, "range": "0.22 eV, 9% of their mean size (0.22 eV without RPBE)"}, "reaction_energy_eV": {"rev-vdW-DF2": 1.15, "r²SCAN+rVV10": 1.31, "optB88-vdW": 1.11, "RPBE": 1.21, "range": "0.20 eV, 17% of their mean size (0.20 eV without RPBE)", "signs": "agree"}, "rates": {"about": "By transition-state theory, at kT/h over the highest in free energy of the top and the two sides, with no tunnelling, diffusion or count of equivalent paths. Where two fragments meet, a constant is per site, and is to be multiplied by both coverages. The adsorbate's atoms vibrate harmonically on a rigid slab, with imaginary modes and those under 50 cm⁻¹ raised to that, which understates the entropy of what is loosely bound.", "°C": [200, 300, 400], "forward": {"rev-vdW-DF2_zero_point_change_to_the_top_eV": -0.12, "rev-vdW-DF2_prefactor_over_the_top_at_300_°C_per_s": "7.6e+12", "log10_rate_constant_per_s": {"rev-vdW-DF2": [-12.0, -7.6, -4.5], "r²SCAN+rVV10": [-14.3, -9.5, -6.1], "optB88-vdW": [-12.0, -7.6, -4.5], "RPBE": [-12.8, -8.3, -5.1], "range": [2.3, 1.9, 1.6], "range_without_RPBE": [2.3, 1.9, 1.6]}}, "backward": {"rev-vdW-DF2_zero_point_change_to_the_top_eV": -0.06, "rev-vdW-DF2_prefactor_over_the_top_at_300_°C_per_s": "1.4e+13", "log10_rate_constant_per_s": {"rev-vdW-DF2": [0.0, 2.3, 4.0], "r²SCAN+rVV10": [-0.7, 1.7, 3.5], "optB88-vdW": [-0.5, 2.0, 3.7], "RPBE": [-0.2, 2.2, 3.8], "range": [0.7, 0.6, 0.5], "range_without_RPBE": [0.7, 0.6, 0.5]}}}, "in_rev-vdW-DF2": {"apart": {"CHCHCH*": "C to 1 Si; C to 1 Ni and 1 Si", "CH*": "C to 1 Ni and 2 Si", "C2H2*": "C to 1 Ni and 1 Si (×2)"}, "along_the_path": {"before": {"eV_against_the_top_on_the_structures_mesh": -2.08, "parting_C1–C3_Å": 1.41, "bonded": "C to 1 Si (×2)"}, "top": {"eV_against_the_top_on_the_structures_mesh": 0.0, "parting_C1–C3_Å": 2.38, "bonded": "C to 1 Ni and 2 Si; C to 1 Si; C to 1 Ni and 1 Si"}, "after": {"eV_against_the_top_on_the_structures_mesh": -0.75, "parting_C1–C3_Å": 3.09, "bonded": "C to 1 Ni and 2 Si; C to 1 Ni and 1 Si (×2)"}}, "at_the_top": {"bonds_to_the_slab_Å": {"C1–Si(s)": [1.87, 2.22], "C1–Ni(s)": [2.01], "C3–Si(s)": [1.89], "C5–Si(s)": [1.88], "C5–Ni(s)": [2.2]}, "own_bonds_Å": {"C1–H2": 1.1, "C3–H4": 1.1, "C3–C5": 1.41, "C5–H6": 1.1}, "bader_charge_e": -2.39, "bader_charges_e": {"C1": -1.14, "H2": 0.06, "C3": -0.64, "H4": 0.05, "C5": -0.77, "H6": 0.05}, "work_function_eV": {"clean": 4.74, "with_it": 4.4}, "d_band_centre_of_the_bonded_atoms_when_clean_eV": -2.67, "largest_move_of_a_slab_atom_Å": 0.23, "wavenumbers_cm-1": "316i 184 249 357 382 457 544 592 678 702 822 877 1078 1208 1233 2961 2982 3011", "structure_Å": "C1 0.00 0.00 1.03; H2 0.12 0.58 1.96; C3 1.66 -1.65 1.51; H4 2.13 -1.39 2.47; C5 1.30 -2.99 1.31; H6 1.64 -3.70 2.08; Ni(s) 0.25 0.70 -0.84; Si(s) -1.59 -0.51 0.19; Si(s) 1.96 -0.43 0.09; Ni(s) 2.16 -2.73 -0.70; Si(s) 0.15 -3.76 0.03"}}, "run_times": ["a search for a fragment's poses with the learned potential PET-MAD (114 atoms): 872 s on 16 vCPUs (AMD EPYC).", "a search for a step's saddles with the learned potential PET-MAD (114 atoms): 3,987 s on 16 vCPUs (AMD EPYC).", "rev-vdW-DF2 search for a saddle and its ends in our DFT code, with the learned potential PET-MAD choosing the steps (114 atoms): 471 s on 16 vCPUs (AMD EPYC).", "rev-vdW-DF2 relaxation of a slab in our DFT code (108 atoms): 33 s on 16 vCPUs (AMD EPYC).", "rev-vdW-DF2 single point on a slab in our DFT code, with a search for lower electronic states, 3 runs (108 to 114 atoms): 26 to 541 s each on 16 vCPUs (AMD EPYC).", "r²SCAN+rVV10 single point on a slab in our DFT code, with a search for lower electronic states, 2 runs (108 to 114 atoms): 128 to 237 s each on 16 vCPUs (AMD EPYC).", "optB88-vdW single point on a slab in our DFT code, with a search for lower electronic states, 2 runs (108 to 114 atoms): 47 to 81 s each on 16 vCPUs (AMD EPYC).", "RPBE single point on a slab in our DFT code, with a search for lower electronic states, 2 runs (108 to 114 atoms): 45 to 67 s each on 16 vCPUs (AMD EPYC).", "searches for saddles and their ends with a learned potential, and not DFT (114 atoms): 31 s on one shared H100.", "rev-vdW-DF2 force constants of an adsorbate by finite differences in our DFT code (114 atoms): 1,171 s on 16 vCPUs (AMD EPYC)."]}